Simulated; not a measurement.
{"formula": "Ra3MnNb2O9", "space_group": "P-3m1", "property": "magnetic ground state among collinear orders", "method": {"name": "r²SCAN+U (U = 1.7 eV on Mn)", "program": "dft", "known_error": "On oxides and halides with a U in our tests, it told rightly whether a magnet has a net moment or is an antiferromagnet in 158 of 184, missed measured ordered moments by 0.3 μB on average, and gave an order to 10 of 11 that really have none."}, "notes": ["The moments are spins alone, and a site's is that within a sphere whose radius is about 0.4 of its atom's shortest bond.", "The values with spin–orbit coupling rest on a further run, with no atom moved and the spins started along c. All the others leave it out.", "Nearly all the compounds of Ra from which the hull is built are copies of like elements' compounds, so a missing competing phase is likelier than usual.", "In our tests on oxides of divalent Mn or Ni, the gap in r²SCAN with a U was mostly too narrow, by up to 1.8 eV.", "The nearest spins form triangles, whose three spins can't all be opposed. So a non-collinear order, which this search leaves out, may be lower."], "caution": "Some of these results are doubtful; see the notes after them.", "values": {"magnetic_order": "antiferromagnetic", "kind_of_order_is_decided_in_this_method": true, "net_moment_μB_per_formula_unit": 0.0, "site_moments_μB": {"Mn": [4.29, -4.29]}, "with_spin_orbit": {"sizes_of_spin_moments_μB": {"Mn": 4.28}}, "without_it_on_the_same_k_points": {"sizes_of_spin_moments_μB": {"Mn": 4.29}}, "list_of_orders": [{"order": "the ground state's order (spins opposed in 2/3 of the Mn–Mn pairs at 5.91 Å and none at 7.26 Å)", "energy_meV_per_magnetic_atom": -3.2}, {"order": "spins opposed in 2/3 of the Mn–Mn pairs at 5.91 Å and all at 7.26 Å", "energy_meV_per_magnetic_atom": -3.1}, {"order": "spins opposed in none of the Mn–Mn pairs at 5.91 Å and all at 7.26 Å", "energy_meV_per_magnetic_atom": -0.6}, {"order": "parallel spins", "energy_meV_per_magnetic_atom": 0}]}, "structure": {"cell": {"a": 5.907, "c": 7.257}, "sites": [["Ra", "1a", 0, 0, 0], ["Ra", "2d", "1/3", "2/3", 0.3338], ["Mn", "1b", 0, 0, 0.5], ["Nb", "2d", "1/3", "2/3", 0.8259], ["O", "3e", 0.5, 0, 0], ["O", "6i", 0.1755, 0.8245, 0.6806]], "relaxed_in": "r²SCAN+U (U = 1.7 eV on Mn)", "starting_structure": "a guess, made by putting other elements into another crystal's structure, with its cell estimated from like compounds, by learned potentials and a fit to DFT's volumes"}, "ground_state": {"method": "r²SCAN+U", "program": "dft", "energy_above_hull_meV_per_atom": 0}, "notes_on_the_results": {"notes": ["By their coarse meshes of k-points, the list's energies can be several meV off.", "Spins are opposed in 2/3 of the Mn–Mn pairs at 5.91 Å and in none at 7.26 Å. The spins form alternating (100) layers, 5.1 Å apart.", "This is the lowest state found from four collinear starts. The list's distances and energies, per Mn, are from rougher runs with fewer k-points, on the structure relaxed from parallel spins. With the full k-points, and relaxed only where that promised a gain, this state lies 3.2 meV per Mn below parallel spins. Relaxing this order promised next to no gain, so its structure is the one to which the parallel start relaxed."]}}